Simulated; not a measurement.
{"title": "Selective deposition: RuO₄ [ruthenium tetroxide] on a layer of the inhibitor SiMe₂(nOct)(NMe₂) [(dimethylamino)dimethyl(octyl)silane] on amorphous SiO₂ with 4.1 OH per nm²", "layer": {"each_molecule_binds_by": "SiMe₂(nOct)(NMe₂) + H* → SiC₁₀H₂₃* + C₂H₇N", "molecules_in_the_full_cell": 4, "molecules_per_nm2": 2.8, "note": "The layer is taken as given here, whether or not it would form and last at a process's temperature."}, "notation": "A star marks what is bound to the surface, and an inhibitor's group is written as its formula in square brackets.", "series": [{"series": "Selective deposition: RuO₄ [ruthenium tetroxide] on a layer of SiMe₂(nOct)(NMe₂) [(dimethylamino)dimethyl(octyl)silane] on each surface", "what_changes": "the surface"}, {"series": "Selective deposition: each precursor on a layer of SiMe₂(nOct)(NMe₂) [(dimethylamino)dimethyl(octyl)silane] on amorphous SiO₂ with 4.1 OH per nm²", "what_changes": "the precursor"}, {"series": "Selective deposition: RuO₄ [ruthenium tetroxide] on a layer of each inhibitor on amorphous SiO₂ with 4.1 OH per nm²", "what_changes": "the inhibitor"}], "method": {"slab": "The slab was cut from a glass that the learned potential PET-MAD-S 1.6 quenched from the melt, and that r²SCAN+rVV10 relaxed to zero stress. Its lower part is held, and the cut bonds there are capped with H or OH. That potential chose which silanols to condense, and annealed the top, and r²SCAN+rVV10 then chose among several forms. Learned potentials proposed the layer's packing. For this record DFT relaxed all but the 34 held atoms of the slab's 233 (Si₃₃C₄₀H₁₀₀O₆₀), in a periodic cell of 12.05 by 12.04 Å at 91° (1.45 nm²) that is 35 Å high. Those atoms and that height are the full layer's.", "dft": "Plane-wave PAW DFT, with a cutoff of 540 eV (around which the plane waves fade out), the Γ point alone, Gaussian smearing of 0.01 eV and a dipole correction. Each gas is one molecule in a box, at the same cutoff. Structures were converged on r²SCAN+rVV10's own forces, to 0.05 eV/Å, or at worst 0.1, unless a doubt says otherwise, by our optimiser, in which a learned potential only chooses the next point. Each energy is then a single point with a search for lower electronic states, magnetic ones included. The values in HSE06-D3(BJ), optB88-vdW and rev-vdW-DF2 are such single points on r²SCAN+rVV10's structures, and not those methods' own minima or saddles.", "search": "The structures were proposed by the potential PET-MAD (PET-MAD-S 1.6, learned from r²SCAN without spin), with D3(BJ) added. For binding, the whole precursor was dropped on the layer from up to 26 starts, and the lowest were briefly annealed with the layer. A reaction's own start counts as bound too, unless the potential's way in to it has a hump that would hinder it. A lower start behind such a hump is noted, or listed as a reaction if it binds by over 1.8 eV. Each search's energies count from the lowest, in DFT, of a few forms of the layer alone, among them any lower one that it had itself made. These reactions were searched, unless a note says otherwise: the sort that is fastest on the clean face and up to two others, at the roomiest places that the layer leaves, and the likeliest of a few sorts of attack on the inhibitor. For each, the precursor was lowered into the layer from up to 26 starts, held with its bonds half made, and annealed. The lowest structures were climbed to saddles, or scanned along those bonds. Where the top was low, the precursor was also drawn back out by stages, to look for a higher point on its way in. DFT then converged the best path's top and its products, but didn't follow the path between them. A saddle has a negative curvature in DFT along the reacting bonds, and may have soft unstable motions besides. Where none was reached, the top is a structure that springs held, without the springs' energy, which can lie above or below the true saddle. Where the way in has a top too, the values are for the one whose free energy at 500 K is estimated to be higher, and each rate takes whichever is higher by its own method and temperature. A second learned potential also annealed some of the best structures, and its structure is used where DFT found that clearly lower. A lower pose or path, or another reaction altogether, may exist.", "states": "All of these are r²SCAN+rVV10's, unless a key names another method. An atom's number is its place in the cell, and a bonded neighbour is any atom within about 1.3 times the sum of the covalent radii, which at a saddle can be a mere contact. Energies count from the surface before the step, with any arriving gas far away. Atoms' moments are Hirshfeld's. A slab's gap and edges are those of the whole thin slab at its k-points, surface states and underside included, so they aren't the material's own. The dipole is the whole cell's, and is positive where its positive end is on top. The room above a site is the mean distance to the inhibitors' nearest heavy atom from points 1.5, 3 and 4.5 Å above it, each counted up to 6 Å. Positions are those of the precursor and the atoms that hold it, with the vacuum along +z.", "rates": "Rates are by transition-state theory, from each named method's energies on r²SCAN+rVV10's structures, with a value for each temperature. The spread is the range of the methods' logarithms. rev-vdW-DF2 and optB88-vdW are close kin, so their agreement shows little. Gases are ideal, with their translation, rigid rotation, symmetry number and spin. Calculated vibrations are r²SCAN+rVV10's harmonic ones, of the whole molecule and of the surface's light atoms that it engages. A small imaginary one counts as real, and any under 50 cm⁻¹ is raised to that. Vibrations from the clean face are r²SCAN+rVV10's harmonic ones for the same sort of state without the inhibitor, so they leave out any entropy that crowding takes. Estimated vibrations come from a rule of ours, which turns a gas's rigid motions into soft vibrations and is fitted to calculated ones, so their prefactors are only typical ones. On 919 calculated states, most of them outside that fit, it misses the free energy's thermal part by 12% on average (about 13-fold in a rate at 280 °C), and by far more with bulky ligands, so it's shifted to match a like calculated state where there is one. Every site is taken to cover 0.2 nm², to match the calculated one, to ignore its neighbours and to trap each molecule that strikes it while it's empty. Desorption follows from that by detailed balance. “At once” marks a constant over kT/h, about 10¹³ s⁻¹, where this theory fails and no spread is given. A reaction's rate is how fast an unreacted site is converted for good, if that were its only reaction. A product can fall back until its by-product leaves, or until a further step uses it up, which is assumed to take a second. Only the time that a site spends unreacted is counted, so a rate can exceed that step's. The rate includes the wait for a molecule, so it can't exceed the collisions, and methods that all reach that limit may still differ on the barrier. Tunnelling, other conformers and a weakly bound molecule's free gliding are left out, so the spread isn't the whole error. These are single steps on an ideal face, and not rates of growth."}, "known_errors": ["This method's transition states missed our check against measurements: r²SCAN+rVV10 put 18 of 19, mostly of small molecules on silicon and metals, lower against the gas than experiments do, and was off by 0.38 eV on average (76% of their mean size, or 3.7 decades in a rate at 250 °C), and rev-vdW-DF2 by 0.30 eV (59%). A second check judged r²SCAN+rVV10's mean errors by pass marks that we fixed beforehand. Its measurements are mostly of small molecules, and its desorptions mostly of weakly bound ones, near 200 K. The 55 free-energy barriers to desorption from metals were 22% off, mostly too high, which passes, but is no better than guessing one value for all (rev-vdW-DF2 was 30% off, mostly too low, and misses). Without Au and Ag r²SCAN+rVV10's error is 32%, which would miss. The 31 on bare oxides and graphite were 18% off, which passes (rev-vdW-DF2 was 29% off, and misses). The 20 prefactors of desorption were 1.5 decades off, mostly too high, which only just passes, but is no better than guessing one value for all. The 16 free-energy barriers to a first reaction on metals were 26% off, mostly too low, which misses (rev-vdW-DF2 was 26% off, mostly too low, and misses). The 14 free-energy barriers to a layer's decomposition on metals were 51% off, mostly too high, which misses, and is no better than guessing one value for all (rev-vdW-DF2 was 50% off, and misses). The worst was four times too high, in a perfect layer that left its fragments no free site, and 3 more layers gave no value. The 10 chances that a precursor reacts at a collision were 4.2 decades off, too high in 8, which misses, and is no better than guessing one value for all (rev-vdW-DF2 was 4.0 decades off, too high in 8, and misses). About half of those references are our estimates from the dose that saturates a face, whereas the calculation is for its best site. The 12 chances that H₂ or CH₄ reacts at a collision with a metal were 1.6 decades off, too high in 12, which passes (rev-vdW-DF2 was 1.0 decades off, too high in 10, and passes). The 43 full layers' densities were 27% off, which misses. On metals the outcome was right for 42 of 43 molecules that react on heating, and 18 of 27 that leave whole, which misses. Another 5 of its slowest cases hadn't ended. No rate was checked for a precursor of Mo, Ru or Hf, on a native oxide, or for any precursor on a layer.", "The layer is one packing in a small periodic cell, on an ideal slab, and a missing molecule repeats in every cell. A real layer has a range of gaps, and boundaries and dirt, and can spread aside to make room. A co-reactant can also change it, as by hydrolysing a silane's remaining ligands. So these numbers don't say whether a real film grows. No barrier in a layer has been checked against a measurement.", "Forty cases on layers were searched again, from another seed and with twice the effort. In r²SCAN+rVV10, 76 bound states moved by 0.06 eV on average (5% of the binding), and three were lower by 0.2 to 0.9 eV. 126 reactions' tops moved by 0.15 eV (13% of their mean distance from the gas's level): 12 were lower by 0.2 to 1.3 eV, and 14 higher by 0.2 to 1.0. So the fastest rate at 250 °C moved over a hundredfold on 17 of 75 faces. Both searches share their potentials and their rules for sites, and can miss the same path.", "Outside the rates, energies are electronic ones, extrapolated to no smearing, with no zero-point, thermal or entropy terms and no spin–orbit coupling. They hold for this slab and coverage, and the slab's size wasn't varied for this case.", "These are calculated steps on ideal slabs, and no forecast of whether or where a film grows, even where the methods agree. A rule that we built on such steps called 22 of 50 published cases of selective deposition rightly (44%), where always saying “no selectivity” gets 25.", "The SiO₂ slab isn't in its lowest form. The values here count from the slab as it was prepared, unless they say otherwise."], "doubts": ["This is one patch of 1.5 nm² of one glass, whose sites differ from each other and from other patches'. It has strained small rings, and hollows about 5 Å deep."], "on_the_full_layer": {"the_layer_alone": {"room_above_the_roomiest_site_Å": 2.6, "gap_eV": {"r²SCAN+rVV10": 5.37, "HSE06-D3(BJ)": 6.27}, "band_edges_from_the_vacuum_eV": {"r²SCAN+rVV10": {"highest_filled": -6.47, "lowest_empty": -1.09}, "HSE06-D3(BJ)": {"highest_filled": -7.09, "lowest_empty": -0.82}}, "dipole_e_Å": 0.16}, "binding": {"value": {"quantity": "adsorption energy of the whole precursor, which is negative where it binds", "eV": {"r²SCAN+rVV10": -0.66, "HSE06-D3(BJ)": -0.63, "optB88-vdW": -0.68, "rev-vdW-DF2": -0.48}, "agreement": "The slab's 4 methods with dispersion agree on the sign, and span 0.20 eV, or 30% of r²SCAN+rVV10's value."}, "held_by": "no bond or hydrogen bond, going by distances", "shortest_distances_Å": {"its O to an inhibitor's H": 2.44}, "height_of_its_Ru_above_the_undisturbed_layer's_highest_heavy_atom_Å": -3.9, "bader_charge_of_the_bound_molecule_e": -0.09}, "reactions": [{"sort": "addition of the face's O–H to its oxo ligand", "equation": "O–H* + RuO₄ → O–RuO₃(OH)*", "outcome": "DFT converged a saddle. On the way in between the inhibitors, the potential found no hump that lay above both its own top of the reaction and a level 1.1 eV under the gas.", "doubts": ["Some of these results are doubtful; see the notes after them."], "values": [{"quantity": "energy of the saddle, from the layer and the gas apart", "eV": {"r²SCAN+rVV10": 1.13, "HSE06-D3(BJ)": 1.52, "optB88-vdW": 1.24, "rev-vdW-DF2": 1.5}, "agreement": "The slab's 4 methods with dispersion agree on the sign, and span 0.39 eV, or 35% of r²SCAN+rVV10's value."}, {"quantity": "barrier, from the bound precursor to the saddle", "eV": {"r²SCAN+rVV10": 1.78, "HSE06-D3(BJ)": 2.15, "optB88-vdW": 1.92, "rev-vdW-DF2": 1.98}, "agreement": "The slab's 4 methods with dispersion span 0.37 eV, or 21% of r²SCAN+rVV10's value."}, {"quantity": "that top less the same reaction's on the clean face, each from its own reactants apart, in its own cell and at its own best site, which needn't be the same one", "eV": {"r²SCAN+rVV10": 0.49, "HSE06-D3(BJ)": 0.72, "optB88-vdW": 0.71, "rev-vdW-DF2": 0.79}, "agreement": "The slab's 4 methods with dispersion agree on the sign, and span 0.30 eV, or 61% of r²SCAN+rVV10's value."}, {"quantity": "reaction energy with all the products on the surface, from the layer and the gas apart", "eV": {"r²SCAN+rVV10": 1.03, "HSE06-D3(BJ)": 1.44, "optB88-vdW": 1.18, "rev-vdW-DF2": 1.46}, "agreement": "The slab's 4 methods with dispersion agree on the sign, and span 0.43 eV, or 42% of r²SCAN+rVV10's value."}], "notes": ["In HSE06-D3(BJ) the atoms' moments differ much from r²SCAN+rVV10's in the products on the surface."], "states": [{"state": "the reaction's top", "energy_eV": 1.13, "lengths_Å": {"H91–O236": 1.09, "Ru234–O90": 2.18, "O90–H91": 1.37}, "height_of_its_Ru_above_the_undisturbed_layer's_highest_heavy_atom_Å": -8.7, "bonded_neighbours_Å": {"O90": "Si69 1.59, Ru234 2.18", "H91": "O236 1.09", "Ru234": "O235 1.67, O238 1.68, O237 1.69, O236 1.81, O90 2.18", "O236": "H91 1.09, Ru234 1.81"}, "bader_charges_e": {"O90": -1.46, "H91": 0.65, "Ru234": 2.43, "O236": -0.88}, "gap_eV": {"r²SCAN+rVV10": 0.85, "HSE06-D3(BJ)": 1.54}, "dipole_e_Å": 0.15}, {"state": "the products on the surface", "energy_eV": 1.03, "lengths_Å": {"H91–O236": 0.98, "Ru234–O90": 1.98, "O90–H91": 1.86}, "height_of_its_Ru_above_the_undisturbed_layer's_highest_heavy_atom_Å": -8.8, "bonded_neighbours_Å": {"O90": "Si69 1.59, Ru234 1.98", "H91": "O236 0.98", "Ru234": "O235 1.68, O238 1.69, O237 1.69, O236 1.89, O90 1.98", "O236": "H91 0.98, Ru234 1.89"}, "bader_charges_e": {"O90": -1.41, "H91": 0.63, "Ru234": 2.45, "O236": -0.96}, "gap_eV": {"r²SCAN+rVV10": 0.93, "HSE06-D3(BJ)": 1.71}, "dipole_e_Å": 0.1}], "notes_on_the_results": {"doubts": ["Its saddle wasn't followed down to the reactants and the products."]}}, {"sort": "an attack at a C–H bond of the inhibitor's, whose carbon is bonded to C", "equation": "[C₁₀H₂₂Si]H* + RuO₄ → [C₁₀H₂₂Si]ORuO₂(OH)*"}], "rates": {"celsius": [150, 250, 350], "gas_pressure_Pa": 10, "log10_collisions_with_a_site_per_second": [4.3, 4.3, 4.2], "the_whole_molecule": {"vibrations": "estimated", "entropy_of_adsorption_J_per_mol_K_at_250_C_and_1_bar": -141, "desorption": {"log10_prefactor_per_second_at_250_C": 15.4, "arrhenius_activation_energy_eV_at_250_C": {"r²SCAN+rVV10": 0.54, "rev-vdW-DF2": 0.37, "optB88-vdW": 0.57, "HSE06-D3(BJ)": 0.51}, "log10_rate_constant_per_second": {"r²SCAN+rVV10": [8.9, 10.2, 11.0], "rev-vdW-DF2": [11.0, 11.8, 12.4], "optB88-vdW": [8.6, 9.9, 10.8], "HSE06-D3(BJ)": [9.3, 10.5, 11.2], "spread": [2.4, 1.9, 1.6]}}, "log10_share_of_sites_taken_if_it_did_not_react": {"r²SCAN+rVV10": [-4.6, -5.9, -6.8], "rev-vdW-DF2": [-6.7, -7.6, -8.2], "optB88-vdW": [-4.3, -5.7, -6.6], "HSE06-D3(BJ)": [-5.0, -6.2, -7.0], "spread": [2.4, 1.9, 1.6]}}, "reactions": [{"equation": "O–H* + RuO₄ → O–RuO₃(OH)*", "note": "By r²SCAN+rVV10 at 150 °C its product mostly falls back, so its rate rests on the assumed further step, and would be higher if that is quicker.", "vibrations": "from the clean face and estimated", "over_its_transition_state_from_the_bound_molecule": {"log10_prefactor_per_second_at_250_C": 11.2, "log10_rate_constant_per_second": {"r²SCAN+rVV10": [-8.3, -4.5, -2.0], "rev-vdW-DF2": [-10.6, -6.4, -3.6], "optB88-vdW": [-10.0, -5.9, -3.2], "HSE06-D3(BJ)": [-12.6, -8.1, -5.0], "spread": [4.3, 3.6, 3.0]}}, "log10_rate_per_site_per_second_if_it_were_the_only_reaction": {"r²SCAN+rVV10": [-25.4, -22.8, -21.1], "rev-vdW-DF2": [-30.4, -26.9, -24.5], "optB88-vdW": [-27.1, -24.2, -22.3], "HSE06-D3(BJ)": [-30.3, -26.8, -24.4], "spread": [5.0, 4.1, 3.4]}}, {"equation": "[C₁₀H₂₂Si]H* + RuO₄ → [C₁₀H₂₂Si]ORuO₂(OH)*, where the inhibitor's group is in square brackets", "vibrations": "calculated and estimated", "over_its_transition_state_from_the_bound_molecule": {"log10_prefactor_per_second_at_250_C": 12.4, "arrhenius_activation_energy_eV_at_250_C": {"r²SCAN+rVV10": 0.97, "rev-vdW-DF2": 0.9, "optB88-vdW": 0.97, "HSE06-D3(BJ)": 0.95}, "log10_rate_constant_per_second": {"r²SCAN+rVV10": [0.8, 3.0, 4.5], "rev-vdW-DF2": [1.7, 3.7, 5.1], "optB88-vdW": [0.9, 3.1, 4.6], "HSE06-D3(BJ)": [1.1, 3.2, 4.7], "spread": [0.9, 0.7, 0.6]}}, "log10_reverse_rate_constant_per_second": {"r²SCAN+rVV10": [-6.7, -2.9, -0.3], "rev-vdW-DF2": [-3.3, -0.2, 2.0], "optB88-vdW": [-3.4, -0.3, 1.9], "HSE06-D3(BJ)": [-14.3, -9.1, -5.5], "spread": [11.0, 8.9, 7.5]}, "log10_chance_that_a_colliding_molecule_reacts_before_it_leaves": {"r²SCAN+rVV10": [-8.1, -7.2, -6.7], "rev-vdW-DF2": [-9.3, -8.4, -9.3], "optB88-vdW": [-7.8, -7.1, -8.1], "HSE06-D3(BJ)": [-8.2, -7.2, -6.6], "spread": [1.5, 1.3, 2.7]}, "log10_rate_per_site_per_second_if_it_were_the_only_reaction": {"r²SCAN+rVV10": [-3.8, -2.9, -2.5], "rev-vdW-DF2": [-5.0, -4.1, -5.1], "optB88-vdW": [-3.5, -2.8, -3.9], "HSE06-D3(BJ)": [-3.9, -3.0, -2.3], "spread": [1.5, 1.3, 2.8]}}]}}, "on_the_layer_with_one_molecule_missing": {"the_layer_alone": {"room_above_the_roomiest_site_Å": 3.8, "gap_eV": {"r²SCAN+rVV10": 5.18, "HSE06-D3(BJ)": 6.07}, "band_edges_from_the_vacuum_eV": {"r²SCAN+rVV10": {"highest_filled": -6.57, "lowest_empty": -1.39}, "HSE06-D3(BJ)": {"highest_filled": -7.2, "lowest_empty": -1.12}}, "dipole_e_Å": -0.08}, "binding": {"value": {"quantity": "adsorption energy of the whole precursor, which is negative where it binds", "eV": {"r²SCAN+rVV10": -0.45, "HSE06-D3(BJ)": -0.49, "optB88-vdW": -0.57, "rev-vdW-DF2": -0.38}, "agreement": "The slab's 4 methods with dispersion agree on the sign, and span 0.19 eV, or 42% of r²SCAN+rVV10's value."}, "held_by": "no bond or hydrogen bond, going by distances", "shortest_distances_Å": {"its O to an inhibitor's H": 2.4}, "height_of_its_Ru_above_the_undisturbed_layer's_highest_heavy_atom_Å": -3.4, "bader_charge_of_the_bound_molecule_e": -0.06, "notes_on_the_results": {"doubts": ["The precursor binds less strongly here than on the full layer. That layer's pose was tried here too, less the missing molecule, and did worse than there.", "The search met a form of the layer that lies 0.58 eV below the one that it was given, and its energies count from that."]}}, "reactions": [{"sort": "addition of the face's O–H to its oxo ligand", "equation": "O–H* + RuO₄ → O–RuO₃(OH)*", "outcome": "DFT converged a saddle. On the way in between the inhibitors, the potential found no hump that lay above both its own top of the reaction and a level 1.1 eV under the gas.", "doubts": ["Some of these results are doubtful; see the notes after them."], "values": [{"quantity": "energy of the saddle, from the layer and the gas apart", "eV": {"r²SCAN+rVV10": 0.78, "HSE06-D3(BJ)": 0.98, "optB88-vdW": 0.76, "rev-vdW-DF2": 0.9}, "agreement": "The slab's 4 methods with dispersion agree on the sign, and span 0.22 eV, or 28% of r²SCAN+rVV10's value."}, {"quantity": "barrier, from the bound precursor to the saddle", "eV": {"r²SCAN+rVV10": 1.23, "HSE06-D3(BJ)": 1.47, "optB88-vdW": 1.33, "rev-vdW-DF2": 1.28}, "agreement": "The slab's 4 methods with dispersion span 0.24 eV, or 20% of r²SCAN+rVV10's value."}, {"quantity": "that top less the same reaction's on the clean face, each from its own reactants apart, in its own cell and at its own best site, which needn't be the same one", "eV": {"r²SCAN+rVV10": 0.14, "HSE06-D3(BJ)": 0.17, "optB88-vdW": 0.23, "rev-vdW-DF2": 0.19}, "agreement": "The slab's 4 methods with dispersion agree on the sign, and span 0.09 eV, or 64% of r²SCAN+rVV10's value."}, {"quantity": "reaction energy with all the products on the surface, from the layer and the gas apart", "eV": {"r²SCAN+rVV10": 0.77, "HSE06-D3(BJ)": 0.89, "optB88-vdW": 0.73, "rev-vdW-DF2": 0.9}, "agreement": "The slab's 4 methods with dispersion agree on the sign, and span 0.17 eV, or 22% of r²SCAN+rVV10's value."}], "notes": ["In HSE06-D3(BJ) the atoms' moments differ much from r²SCAN+rVV10's in the products on the surface."], "states": [{"state": "the reaction's top", "energy_eV": 0.78, "lengths_Å": {"H95–O202": 1.09, "Ru201–O96": 2.2, "O94–H95": 1.35, "H97–O94": 1.07, "O96–H97": 1.34}, "height_of_its_Ru_above_the_undisturbed_layer's_highest_heavy_atom_Å": -6.1, "bonded_neighbours_Å": {"O94": "H97 1.07, Si72 1.62", "H95": "O202 1.09", "O96": "Si74 1.61, Ru201 2.20", "H97": "O94 1.07", "Ru201": "O203 1.68, O204 1.68, O205 1.69, O202 1.81, O96 2.20", "O202": "H95 1.09, Ru201 1.81"}, "bader_charges_e": {"O94": -1.49, "H95": 0.66, "O96": -1.46, "H97": 0.66, "Ru201": 2.45, "O202": -0.9}, "gap_eV": {"r²SCAN+rVV10": 0.42, "HSE06-D3(BJ)": 1.06}, "dipole_e_Å": 0.02}, {"state": "the products on the surface", "energy_eV": 0.77, "lengths_Å": {"H95–O202": 0.98, "Ru201–O96": 2.02, "O94–H95": 1.99, "H97–O94": 0.98, "O96–H97": 1.66}, "height_of_its_Ru_above_the_undisturbed_layer's_highest_heavy_atom_Å": -6.1, "bonded_neighbours_Å": {"O94": "H97 0.98, Si72 1.61", "H95": "O202 0.98", "O96": "Si74 1.62, Ru201 2.02", "H97": "O94 0.98", "Ru201": "O203 1.68, O204 1.68, O205 1.69, O202 1.90, O96 2.02", "O202": "H95 0.98, Ru201 1.90"}, "bader_charges_e": {"O94": -1.49, "H95": 0.63, "O96": -1.38, "H97": 0.64, "Ru201": 2.45, "O202": -0.95}, "gap_eV": {"r²SCAN+rVV10": 0.33, "HSE06-D3(BJ)": 1.14}, "dipole_e_Å": -0.03}], "notes_on_the_results": {"doubts": ["Its saddle wasn't followed down to the reactants and the products.", "The search met a form of the layer that lies 0.50 eV below the one that it was given, and its energies count from that."]}}, {"sort": "an attack at a C–H bond of the inhibitor's, whose carbon is bonded to C", "equation": "[C₁₀H₂₂Si]H* + RuO₄ → [C₁₀H₂₂Si]ORuO₂(OH)*"}], "rates": {"celsius": [150, 250, 350], "gas_pressure_Pa": 10, "log10_collisions_with_a_site_per_second": [4.3, 4.3, 4.2], "the_whole_molecule": {"vibrations": "estimated", "entropy_of_adsorption_J_per_mol_K_at_250_C_and_1_bar": -141, "desorption": {"log10_prefactor_per_second_at_250_C": 15.4, "arrhenius_activation_energy_eV_at_250_C": {"r²SCAN+rVV10": 0.34, "rev-vdW-DF2": 0.26, "optB88-vdW": 0.45, "HSE06-D3(BJ)": 0.37}, "log10_rate_constant_per_second": {"r²SCAN+rVV10": [11.4, 12.2, 12.7], "rev-vdW-DF2": [12.2, 12.9, "at once"], "optB88-vdW": [10.0, 11.0, 11.7], "HSE06-D3(BJ)": [10.9, 11.8, 12.4], "spread": [2.2, 1.9, null]}}, "log10_share_of_sites_taken_if_it_did_not_react": {"r²SCAN+rVV10": [-7.1, -7.9, -8.5], "rev-vdW-DF2": [-7.9, -8.6, -9.0], "optB88-vdW": [-5.7, -6.8, -7.5], "HSE06-D3(BJ)": [-6.6, -7.5, -8.1], "spread": [2.2, 1.8, 1.5]}}, "reactions": [{"equation": "O–H* + RuO₄ → O–RuO₃(OH)*", "note": "By r²SCAN+rVV10 at 150 °C its product mostly falls back, so its rate rests on the assumed further step, and would be higher if that is quicker.", "vibrations": "from the clean face and estimated", "over_its_transition_state_from_the_bound_molecule": {"log10_prefactor_per_second_at_250_C": 11.2, "log10_rate_constant_per_second": {"r²SCAN+rVV10": [-1.7, 0.8, 2.5], "rev-vdW-DF2": [-2.2, 0.3, 2.1], "optB88-vdW": [-2.8, -0.2, 1.7], "HSE06-D3(BJ)": [-4.5, -1.5, 0.5], "spread": [2.8, 2.3, 2.0]}}, "log10_rate_per_site_per_second_if_it_were_the_only_reaction": {"r²SCAN+rVV10": [-22.2, -20.3, -19.0], "rev-vdW-DF2": [-23.8, -21.6, -20.1], "optB88-vdW": [-21.8, -19.9, -18.7], "HSE06-D3(BJ)": [-23.7, -21.5, -20.0], "spread": [2.0, 1.7, 1.4]}}, {"equation": "[C₁₀H₂₂Si]H* + RuO₄ → [C₁₀H₂₂Si]ORuO₂(OH)*, where the inhibitor's group is in square brackets", "vibrations": "calculated and estimated", "over_its_transition_state_from_the_bound_molecule": {"log10_prefactor_per_second_at_250_C": 12.5, "arrhenius_activation_energy_eV_at_250_C": {"r²SCAN+rVV10": 0.86, "rev-vdW-DF2": 0.85, "optB88-vdW": 0.93, "HSE06-D3(BJ)": 0.84}, "log10_rate_constant_per_second": {"r²SCAN+rVV10": [2.3, 4.2, 5.6], "rev-vdW-DF2": [2.3, 4.3, 5.6], "optB88-vdW": [1.5, 3.6, 5.0], "HSE06-D3(BJ)": [2.5, 4.4, 5.7], "spread": [1.0, 0.8, 0.7]}}, "log10_reverse_rate_constant_per_second": {"r²SCAN+rVV10": [-6.0, -2.3, 0.2], "rev-vdW-DF2": [-2.6, 0.5, 2.5], "optB88-vdW": [-2.7, 0.3, 2.4], "HSE06-D3(BJ)": [-13.9, -8.7, -5.2], "spread": [11.3, 9.2, 7.7]}, "log10_chance_that_a_colliding_molecule_reacts_before_it_leaves": {"r²SCAN+rVV10": [-9.1, -7.9, -7.5], "rev-vdW-DF2": [-9.9, -9.2, -10.2], "optB88-vdW": [-8.5, -7.9, -9.1], "HSE06-D3(BJ)": [-8.4, -7.4, -6.6], "spread": [1.5, 1.8, 3.6]}, "log10_rate_per_site_per_second_if_it_were_the_only_reaction": {"r²SCAN+rVV10": [-4.8, -3.7, -3.3], "rev-vdW-DF2": [-5.6, -4.9, -5.9], "optB88-vdW": [-4.2, -3.7, -4.9], "HSE06-D3(BJ)": [-4.1, -3.1, -2.4], "spread": [1.5, 1.8, 3.5]}}]}}, "run_times": ["annealing of the layer with the learned potential PET-MAD and D3(BJ), 2 runs (200 to 233 atoms): 1,495 to 1,581 s each on 16 vCPUs (AMD EPYC).", "search for the precursor's poses on the layer with the learned potential PET-MAD and D3(BJ), 2 runs (205 to 238 atoms): 1,013 to 1,052 s each on 16 vCPUs (AMD EPYC, Intel Xeon).", "search for the precursor's reaction in the layer with the learned potential PET-MAD and D3(BJ), 4 runs (205 to 238 atoms): 3,162 to 6,213 s each on 16 vCPUs (AMD EPYC, Intel Xeon).", "r²SCAN+rVV10 relaxation of a molecule in the DFT code, with the learned potential PET-MAD choosing the steps (5 atoms): 27 s on 8 vCPUs (AMD EPYC).", "r²SCAN+rVV10 single point of a molecule in the DFT code, with a search for lower electronic states (5 atoms): 35 s on 8 vCPUs (AMD EPYC).", "r²SCAN+rVV10 relaxation, with the learned potential PET-MAD choosing the steps, 26 runs (200 to 238 atoms): 35 to 611 s each on 16 vCPUs (AMD EPYC, Intel Xeon).", "anneals by molecular dynamics, and relaxations with a learned potential, and not DFT, 9 runs (205 to 238 atoms): 130 to 203 s each on one shared H100.", "r²SCAN+rVV10 single point, with a search for lower electronic states, 15 runs (200 to 238 atoms): 79 to 458 s each on 16 vCPUs (AMD EPYC, Intel Xeon).", "r²SCAN+rVV10 search for a saddle in the DFT code, with the learned potential PET-MAD choosing the steps, 8 runs (205 to 238 atoms): 156 to 606 s each on 16 vCPUs (AMD EPYC, Intel Xeon).", "rev-vdW-DF2 single point, with a search for lower electronic states, 4 runs (200 to 233 atoms): 73 to 203 s each on 16 vCPUs (AMD EPYC, Intel Xeon).", "optB88-vdW single point, with a search for lower electronic states, 4 runs (200 to 233 atoms): 56 to 219 s each on 16 vCPUs (AMD EPYC, Intel Xeon).", "HSE06-D3(BJ) single point, with a search for lower electronic states, 4 runs (200 to 233 atoms): 235 to 636 s each on 16 vCPUs (AMD EPYC, Intel Xeon).", "rev-vdW-DF2 single point of a molecule in the DFT code, with a search for lower electronic states (5 atoms): 14 s on 8 vCPUs (AMD EPYC).", "optB88-vdW single point of a molecule in the DFT code, with a search for lower electronic states (5 atoms): 13 s on 8 vCPUs (AMD EPYC).", "HSE06-D3(BJ) single point of a molecule in the DFT code, with a search for lower electronic states (5 atoms): 16 s on 8 vCPUs (AMD EPYC).", "rev-vdW-DF2 single points on 5 structures in the DFT code, with a search for lower electronic states, 2 runs (205 to 238 atoms): 765 to 983 s each on 16 vCPUs (Intel Xeon).", "optB88-vdW single points on 5 structures in the DFT code, with a search for lower electronic states, 2 runs (205 to 238 atoms): 1,110 to 1,477 s each on 16 vCPUs (Intel Xeon).", "HSE06-D3(BJ) single points on 5 structures in the DFT code, with a search for lower electronic states, 2 runs (205 to 238 atoms): 8,624 to 9,649 s each on 16 vCPUs (Intel Xeon).", "r²SCAN+rVV10 force constants by finite differences in the DFT code, 4 runs (200 to 238 atoms): 303 to 2,001 s each on 16 vCPUs (Intel Xeon).", "r²SCAN+rVV10 force constants by finite differences in the DFT code (5 atoms): 96 s on 8 vCPUs (AMD EPYC)."]}